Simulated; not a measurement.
{"formula": "La2Cu3", "space_group": "Cmcm", "property": "relaxed structure and formation energy", "method": {"name": "r²SCAN", "program": "dft", "known_error": "On alloys and other crystals with few anions or none in our tests, it missed measured formation enthalpies by 0.05 eV per atom and volumes by 1.5% on average. Its competing phases and elements may have used any of our builds. Put on one zero, their energies agreed within 0.13 meV per atom in nine of ten, but about one magnetic run in fifty ended in another state."}, "notes": ["A learned potential took the relaxation's first steps, and DFT finished it. No distortion of lower symmetry was looked for, except any that an order of spins or orbitals brings, so the crystal may be unstable against one.", "The hull is built from a list of measured and predicted phases of these elements, in the same method. Most of those were relaxed by a learned potential and then loosely by DFT, which in a few left the potential's cell as it was.", "In our tests the cohesive energies of 22 transition metals missed by 0.4 eV per atom on average, and a compound carries its elements' errors in proportion.", "The states at the Fermi level are averaged over about 0.1 eV.", "A label such as La1 counts that element's sites, in the structure's order.", "The formation energy is relative to double hcp La and fcc Cu.", "Our list of phases has no other structure of this formula, so none was compared."], "caution": "Some of these results are doubtful; see the notes after them.", "values": {"formation_energy_eV_per_atom": -0.173, "energy_above_hull_meV_per_atom": 9, "cohesive_energy_eV_per_atom": 4.08, "band_gap_eV": 0.0, "states_at_fermi_level_per_eV_per_atom": 0.72, "unenhanced_sommerfeld_coefficient_mJ_per_K2_per_mol_of_atoms": 1.7, "density_g_per_cm3": 6.93, "volume_Å3_per_atom": 22.45, "magnetic_order": "ferromagnetic", "kind_of_order_is_decided_in_this_method": false, "net_moment_μB_per_formula_unit": 0.26, "dimensions_of_bonding": 3, "is_polar": false, "nearest_neighbours_Å": {"Cu–Cu": 2.48, "La–Cu": 3.02}, "neighbours": {"La1": "12 Cu at 3.14 to 3.21 Å and 2 La at 3.87 Å", "La2": "7 Cu (2 at 3.02, 4 at 3.07 and 1 at 3.60 Å) and 6 La (2 at 3.87 and 4 at 3.89 Å)", "Cu1": "3 Cu (1 at 2.48 and 2 at 2.53 Å) and 6 La (2 at 3.02 and 4 at 3.16 Å)", "Cu2": "3 Cu (1 at 2.48 and 2 at 2.49 Å) and 6 La (2 at 3.14 and 4 at 3.15 Å)", "Cu3": "2 Cu at 2.53 Å (117° apart) and 7 La (4 at 3.07, 2 at 3.21 and 1 at 3.60 Å)"}, "lowest_mixture_of_other_formulas": [{"formula": "LaCu2", "space_group": "P6/mmm", "share_of_atoms": 0.6, "formation_energy_eV_per_atom": -0.195, "structure_is_from": "the Materials Project"}, {"formula": "LaCu", "space_group": "Pnma", "share_of_atoms": 0.4, "formation_energy_eV_per_atom": -0.162, "structure_is_from": "the Materials Project"}], "energy_above_that_mixture_meV_per_atom": 9}, "structure": {"cell": {"a": 3.873, "b": 26.856, "c": 4.317}, "sites": [["La", "4c", 0, 0.069, 0.25], ["La", "4c", 0, 0.7983, 0.25], ["Cu", "4c", 0, 0.3846, 0.25], ["Cu", "4c", 0, 0.4769, 0.25], ["Cu", "4c", 0, 0.6642, 0.25]], "relaxed_in": "r²SCAN", "before_relaxation": {"source": "a calculated one from the Alexandria database", "space_group": "Cmcm", "cell": {"a": 3.874, "b": 26.554, "c": 4.401}, "sites": [["La", "4c", 0, 0.0695, 0.25], ["La", "4c", 0, 0.7976, 0.25], ["Cu", "4c", 0, 0.3837, 0.25], ["Cu", "4c", 0, 0.4771, 0.25], ["Cu", "4c", 0, 0.6662, 0.25]]}}, "notes_on_the_results": {"notes": ["The relaxed crystal is itself among the listed phases, one from Alexandria.", "The magnetic order is undecided, since a rougher run with opposed spins, which are slight within the atomic spheres, ended near or below parallel spins and wasn't followed up. DFT often gives a metal weak moments that the real one lacks, so this one's may not be real."]}, "run_times": {"relaxation_and_ground_state": ["The learned potential PET-MAD, first guess at the structure, which DFT may not use (10 atoms): 15 s on 4 vCPUs (AMD EPYC).", "r²SCAN single point, 6 runs (10 atoms): from 13 s (160 k-points, light settings) to 36 s (160 k-points, spin-polarised, light settings) on 4 vCPUs (AMD EPYC), summing to 2.7 min.", "r²SCAN single point, 6 runs: from 12 s (10 atoms, 560 k-points) to 1.8 min (20 atoms, 100 k-points, spin-polarised, light settings) on 16 vCPUs (AMD EPYC), summing to 4.5 min.", "r²SCAN relaxation, 2 runs (10 atoms, 200 k-points, 5 steps): 17 s and 29 s (spin-polarised) on 16 vCPUs (AMD EPYC).", "r²SCAN single point with band energies (10 atoms, 560 k-points, bands at 179 k-points, spin-polarised): 42 s on 16 vCPUs (AMD EPYC).", "Together these used 1.8 vCPU-hours."]}}